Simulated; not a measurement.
{"formula": "Ti5VRu4", "space_group": "P4/mmm", "property": "magnetic ground state among collinear orders", "method": {"name": "r²SCAN", "program": "dft", "known_error": "On metals of V to Ni other than oxides and halides in our tests, it told rightly whether a magnet has a net moment or is an antiferromagnet in 82 of 96, made strong magnets' net moments 14% too large on average, and gave moments to 13 of 22 that have no magnetic order. Its competing phases and elements may have used any of our builds. Put on one zero, their energies agreed within 0.13 meV per atom in nine of ten, but about one magnetic run in fifty ended in another state."}, "notes": ["The moments are spins alone, and a site's is that within a sphere whose radius is about 0.4 of its atom's shortest bond.", "Plain r²SCAN's moments in the antiferromagnetic metals that we tested were about right where the measured ones are large, but 1 to 2 μB too high where those are about 2 μB or less. Plain r²SCAN also gives moments, small or large, to many metals that have no magnetic order."], "caution": "Some of these results are doubtful; see the notes after them.", "values": {"magnetic_order": "antiferromagnetic", "kind_of_order_is_decided_in_this_method": true, "net_moment_μB_per_formula_unit": 0.0, "site_moments_μB": {"V": [1.99, -1.99]}, "list_of_orders": [{"order": "the ground state's order (spins opposed in all of the V–V pairs at 3.08 Å, none at 4.35 Å and none at 15.48 Å)", "energy_meV_per_magnetic_atom": -248}, {"order": "spins opposed in all of the V–V pairs at 3.08 Å, none at 4.35 Å and all at 15.48 Å", "energy_meV_per_magnetic_atom": -244}, {"order": "spins opposed in all of the V–V pairs at 3.08 Å, none at 4.35 Å and half at 15.48 Å", "energy_meV_per_magnetic_atom": -239}, {"order": "spins opposed in half of the V–V pairs at 3.08 Å, half at 4.35 Å and none at 15.48 Å", "energy_meV_per_magnetic_atom": -150}, {"order": "parallel spins", "energy_meV_per_magnetic_atom": 0}]}, "structure": {"cell": {"a": 3.079, "c": 15.508}, "sites": [["Ti", "1a", 0, 0, 0], ["Ti", "2g", 0, 0, 0.1972], ["Ti", "2g", 0, 0, 0.3937], ["V", "1d", 0.5, 0.5, 0.5], ["Ru", "2h", 0.5, 0.5, 0.0988], ["Ru", "2h", 0.5, 0.5, 0.2968]], "relaxed_in": "r²SCAN", "starting_structure": "a calculated one from the Alexandria database"}, "ground_state": {"method": "r²SCAN", "program": "dft", "energy_above_hull_meV_per_atom": 0}, "notes_on_the_results": {"notes": ["By their coarse meshes of k-points, the list's energies can be several meV off.", "Spins are opposed in all of the V–V pairs at 3.08 Å and in none at 4.35 Å. The spins form alternating (110) layers, 2.2 Å apart.", "This is the lowest state found from nine collinear starts. The list's distances and energies, per V, are from rougher runs with fewer k-points, on the structure relaxed from parallel spins. With the two compared states relaxed and with the full k-points, this state lies 258 meV per V below parallel spins. The list leaves out further states, from −126 up."]}}